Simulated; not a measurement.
{"formula": "NaBaNpCl6", "space_group": "P-31c", "property": "magnetic ground state among collinear orders", "method": {"name": "r²SCAN+rVV10", "program": "dft", "known_error": "On compounds of Ce, Yb and the actinides in our tests, it told rightly whether a magnet has a net moment or is an antiferromagnet in 29 of 41, and gave moments to 30 of 43 that have no magnetic order."}, "notes": ["The moments are spins alone, and a site's is that within a sphere whose radius is about 0.4 of its atom's shortest bond.", "The values with spin–orbit coupling rest on a further run, with no atom moved and the spins started along c. All the others leave it out. A small change in an actinide's spin doesn't show that the coupling matters little.", "A partly filled 5f shell has several states in r²SCAN, and a calculation can end in one that is up to 0.1 eV per atom above the lowest, with another gap and another ranking of the magnetic orders.", "The moments on neptunium are the spins alone, without the orbital moment, which opposes the spin and is usually as large or larger. The real moments on neptunium, and their order, may be quite different, or they may vanish.", "r²SCAN puts the filled 5f levels of neptunium too high and the empty ones too low, so the real gap may be much wider than r²SCAN's, as it was by 1.5 to 2 eV in our tests of three dioxides.", "With spin–orbit coupling a gap in r²SCAN+rVV10 is usually too narrow, so it needn't be nearer the real one than the gap without."], "caution": "Some of these results are doubtful; see the notes after them.", "values": {"magnetic_order": "antiferromagnetic", "kind_of_order_is_decided_in_this_method": false, "net_moment_μB_per_formula_unit": 0.0, "site_moments_μB": {"Np": [3.69, -3.69]}, "with_spin_orbit": {"sizes_of_spin_moments_μB": {"Np": 3.56}}, "without_it_on_the_same_k_points": {"sizes_of_spin_moments_μB": {"Np": 3.69}}, "list_of_orders": [{"order": "the ground state's order (spins opposed in 2/3 of the Np–Np pairs at 7.15 Å and 2/3 at 7.63 Å)", "energy_meV_per_magnetic_atom": -605}, {"order": "spins opposed in 2/3 of the Np–Np pairs at 7.15 Å and 1/3 at 7.63 Å", "energy_meV_per_magnetic_atom": -605}, {"order": "spins opposed in 2/3 of the Np–Np pairs at 7.15 Å and half at 7.63 Å", "energy_meV_per_magnetic_atom": -605}, {"order": "spins opposed in none of the Np–Np pairs at 7.15 Å and all at 7.63 Å", "energy_meV_per_magnetic_atom": -540}, {"order": "parallel spins", "energy_meV_per_magnetic_atom": 0}]}, "structure": {"cell": {"a": 7.098, "c": 13.019}, "sites": [["Na", "2c", "1/3", "2/3", 0.25], ["Ba", "2b", 0, 0, 0], ["Np", "2d", "2/3", "1/3", 0.25], ["Cl", "12i", 0.0017, 0.359, 0.6318]], "relaxed_in": "r²SCAN+rVV10", "starting_structure": "a calculated one from the Alexandria database"}, "ground_state": {"method": "r²SCAN+rVV10", "program": "dft", "energy_above_hull_meV_per_atom": 93}, "notes_on_the_results": {"notes": ["By their coarse meshes of k-points, the list's energies can be several meV off.", "The magnetic order is undecided, since the states that were compared may fill their orbitals differently. The values are for the one that ends lowest. Spins are opposed in 2/3 of the Np–Np pairs at 7.10 Å and in 2/3 at 7.69 Å. The spins form alternating (110) layers, 3.5 Å apart. With its spins parallel, the net moment is 4.00 μB per formula unit, which counts the spin outside the spheres too.", "This is the lowest state found from six collinear starts. The list's distances and energies, per Np, are from rougher runs with fewer k-points, on the structure relaxed from parallel spins. With the two compared states relaxed and with the full k-points, this state lies 74 meV per Np below parallel spins. The list leaves out further states, from −540 up.", "Started afresh as the opposed orders were, parallel spins lie at −606 meV per Np too, with another filling of the orbitals. So the differences from parallel spins in the list aren't couplings of the spins, and the order is in doubt.", "In its magnetic order, a distortion strains the crystal by up to 0.8% and shifts atoms by up to 0.03 Å, which is averaged out in the structure that is given.", "The ground state's band edges weren't searched for again with spin–orbit coupling, so its gap with that may be too wide."]}}